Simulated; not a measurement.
{"formula": "LiVHP2O7", "space_group": "P-1", "property": "magnetic ordering temperature, exchange couplings and magnons", "method": {"name": "r²SCAN+U (U = 1 eV on V) fit to collinear orders' energies, with a classical Monte Carlo", "program": "The DFT code and UppASD 6.0.2", "known_error": "On oxides and fluorides with a U it was mostly too low, and came within a quarter of the measured ordering temperature for 7 of 9 in our first test but only 1 of 11 in a second, where it gave 0.1 to 2 times the measured one, and it was far too high for a ferromagnetic iodide."}, "notes": ["The couplings are from the energies of collinear orders, with the relaxed crystal held. 16 runs were made, in cells of up to 48 atoms. The k-meshes have 18 to 36 points.", "The magnons are from linear spin-wave theory without anisotropy.", "The Curie–Weiss temperature is much rougher than an ordering temperature, and can have the wrong sign where couplings compete.", "A coupling's neighbours are the number of such pairs that an atom of its first site has, on average.", "With the same couplings, quantum spins S would have mean-field and Curie–Weiss temperatures (S + 1)/S times as large as these classical ones.", "With a U the couplings and magnons may still be too strong. Classical spins order too low, which can hide that in the temperature.", "The remaining notes are on the crystal's structure and ground state.", "In our tests on oxides, the gap in r²SCAN with a U missed measured ones by 0.5 eV on average, and was about as often too wide as too narrow.", "r²SCAN+U can choose the wrong magnetic order, or give one to a crystal that really has none."], "values": {"neel_temperature_K": 7.3, "mean_field_temperature_K": 33, "curie_weiss_temperature_K": -28, "model_keeps_the_order": true, "magnon_bandwidth_meV": 4.2, "fastest_magnon_speed_km_per_s": 1.6, "slowest_magnon_speed_km_per_s": 0.92, "mean_spins_with_what_they_induce_μB": {"V": 3.0}, "chief_couplings": [{"pair": "V–V", "distance_Å": 3.32, "neighbours": 1, "spins": "opposed", "J_meV": -7.07}, {"pair": "V–V", "distance_Å": 4.83, "neighbours": 1, "spins": "opposed", "J_meV": -0.05}, {"pair": "V–V", "distance_Å": 5.21, "neighbours": 1, "spins": "opposed", "J_meV": -0.32}, {"pair": "V–V", "distance_Å": 5.39, "neighbours": 1, "spins": "opposed", "J_meV": -0.45}, {"pair": "V–V", "distance_Å": 6.39, "neighbours": 2, "spins": "parallel", "J_meV": 0.06}, {"pair": "V–V", "distance_Å": 6.49, "neighbours": 2, "spins": "parallel", "J_meV": 0.21}]}, "structure": {"cell": {"a": 6.385, "b": 6.492, "c": 6.543, "alpha": 69.18, "beta": 86.96, "gamma": 82.57}, "sites": [["Li", "2i", 0.0984, 0.2821, 0.1546], ["V", "2i", 0.3495, 0.403, 0.7203], ["H", "2i", 0.1592, 0.8435, 0.5035], ["P", "2i", 0.1542, 0.7218, 0.2379], ["P", "2i", 0.3968, 0.8602, 0.8216], ["O", "2i", 0.021, 0.381, 0.8248], ["O", "2i", 0.072, 0.8805, 0.3649], ["O", "2i", 0.2429, 0.887, 0.0222], ["O", "2i", 0.2706, 0.7324, 0.7234], ["O", "2i", 0.3266, 0.5493, 0.3664], ["O", "2i", 0.4126, 0.0949, 0.678], ["O", "2i", 0.3999, 0.2737, 0.0703]], "relaxed_in": "r²SCAN+U (U = 1 eV on V)", "starting_structure": "a calculated one from the Materials Project"}, "ground_state": {"method": "r²SCAN+U", "program": "dft", "energy_above_hull_meV_per_atom": 49, "magnetic_order": "antiferromagnetic"}, "notes_on_the_results": {"notes": ["They are fitted to E = −Σ J e·e over pairs of unit vectors, so a positive J favours parallel spins. There are 7 couplings, out to 6.5 Å, which take in those of longer bonds. Of the couplings, 1 is too small to tell from none, and taken as none. The fit misses the energies by 0.02 meV per spin, where those energies span 8.3 meV per spin.", "All of one atom's couplings add up to: V +8.45 meV. In such a sum each counts as positive where it favours this order. In the model, parallel spins lie 7.9 meV per spin above this order, with the structure held.", "In the model this order is stable against every small turn, so no spiral, canting or other order lies lower."]}, "run_times": {"this_property": ["r²SCAN+U single point, 16 runs (spin-polarised): from 9 s (24 atoms, 36 k-points) to 31 s (48 atoms, 24 k-points) on 16 vCPUs, summing to 4.5 min.", "UppASD, classical Heisenberg Monte Carlo temperature scan with the model's ground state and spin waves (2 spins and 8 couplings per cell, supercells of some thousands of spins): 12 s on 16 vCPUs (Intel Xeon).", "Together these used 75 vCPU-minutes."]}}